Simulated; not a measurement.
{"formula": "FeAu5", "space_group": "C2/m", "property": "altermagnetism and spin splitting", "method": {"name": "r²SCAN", "program": "dft", "known_error": "Its classing of a given order agreed with a second analysis for all 137 antiferromagnets in our tests, so it is as sure as the calculated order and structure."}, "notes": ["These values belong to the calculated collinear order, which may well not be the real one, and another order would have others.", "The values leave out spin–orbit coupling.", "The remaining notes are on the crystal's structure and ground state.", "r²SCAN puts the magnetic metals Cr, Fe and Co too low in energy beside many of their compounds, so one that has been made can seem unstable, most of all where that element is among its competing phases.", "A non-collinear magnetic order, of which none was calculated, may be lower.", "r²SCAN can give a metal moments that are too large, or that the real one lacks, and can choose the wrong order."], "caution": "The crystal's structure or ground state is in some doubt; see the notes after the results.", "structure": {"cell": {"a": 9.047, "b": 4.004, "c": 5.927, "beta": 108.93}, "sites": [["Fe", "2a", 0, 0, 0], ["Au", "2c", 0, 0, 0.5], ["Au", "4i", 0.341, 0, 0.6779], ["Au", "4i", 0.3307, 0, 0.161]], "relaxed_in": "r²SCAN", "starting_structure": "a calculated one from the Alexandria database"}, "values": {"is_altermagnet": false, "largest_spin_moment_within_a_sphere_μB": 3.34}, "ground_state": {"method": "r²SCAN", "program": "dft", "energy_above_hull_meV_per_atom": 56, "magnetic_order": "antiferromagnetic"}, "notes_on_the_results": {"notes": ["In the calculated order, spins are opposed in all of the Fe–Fe pairs at 4.00 Å and in half at 4.95 Å. The real crystal's pattern can be another.", "It isn't an altermagnet, since a translation takes one spin's atoms to the other's, which makes the two spins' bands the same at every k-point. None of the orders that were searched is one.", "The remaining notes are on the crystal's structure and ground state.", "The crystal's relaxation moved far from the starting structure.", "In its magnetic order, a distortion strains the crystal by up to 1.0% and shifts atoms by up to 0.01 Å, which is averaged out in the structure that is given."]}}